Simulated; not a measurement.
{"formula": "Sr3MgBr8", "space_group": "C222", "property": "refractive index and optical absorption", "method": {"name": "r²SCAN+rVV10 by independent particles, moved to HSE06's gap, without excitons, local fields, phonons or spin–orbit coupling", "program": "dft", "known_error": "In our tests on 54 crystals with direct gaps over 1.2 eV, it missed the refractive index measured below the gap by 3% on average, while Abbe numbers were about a quarter too high, and absorption near the edge was often only half the measured."}, "notes": ["The onsets rest on HSE06's gap, which is too narrow in such halides, and leave out excitons, which lower a real edge and so take back part of that error. In our tests on five, that gap lay from 1.5 eV under the measured edge of absorption to 0.3 above it.", "The remaining notes are on the crystal's structure and ground state.", "The gap of a halide in r²SCAN+rVV10 is typically 25 to 35% too narrow, by our tests."], "values": {"refractive_index_at_long_wavelengths": 1.7, "electronic_permittivity": 2.88, "refractive_index_at_589_nm": 1.73, "refractive_index_at_589_nm_by_polarisation": {"along a": 1.72, "along b": 1.73, "along c": 1.74}, "birefringence_at_long_wavelengths": 0.018, "birefringence_at_589_nm": 0.02, "abbe_number": 36, "onset_of_direct_absorption_at_1_per_μm_eV": 5.79, "onset_above_band_gap_eV": 0.18, "onset_of_direct_absorption_at_10_per_μm_eV": 6.25, "direct_absorption_at_589_nm_per_μm": 0, "efficiency_of_an_ideal_solar_cell_0.5_μm_thick_by_direct_absorption_percent": 0.0}, "structure": {"cell": {"a": 8.418, "b": 12.415, "c": 8.513}, "sites": [["Sr", "2a", 0, 0, 0], ["Sr", "4k", 0.25, 0.25, 0.7437], ["Mg", "2d", 0, 0, 0.5], ["Br", "4g", 0, 0.2442, 0], ["Br", "4h", 0, 0.2151, 0.5], ["Br", "8l", 0.2309, 0.0051, 0.725]], "relaxed_in": "r²SCAN+rVV10", "starting_structure": "a calculated one from the Alexandria database"}, "ground_state": {"method": "r²SCAN+rVV10", "program": "dft", "energy_above_hull_meV_per_atom": 84, "magnetic_order": "none"}, "notes_on_the_results": {"notes": ["Every transition is moved up by 0.60 eV, which makes the least direct gap 5.61 eV, as in HSE06. That is also its band gap.", "The transition across r²SCAN+rVV10's least direct gap, at Γ, is forbidden or nearly so: its Kane energy 2|p|²/m is under 0.01 eV. The first transition at that point whose mean Kane energy is 1 eV or more lies 0.17 eV higher.", "The polarisations' onsets lie close together: their spread, from where one reaches 1 per μm to where all do, is 0.03 eV.", "Up to 13 eV, the mean ε₂, smoothed by 0.1 eV, has a peak of 4.7 at 8.9 eV."]}, "run_times": {"this_property": ["HSE06 single point with band energies (12 atoms, 3×3×3 k-mesh, bands at 5 k-points): 20 s on 16 vCPUs (Intel Xeon).", "r²SCAN+rVV10 single point with independent-particle optics (12 atoms, 48 k-points, 139 bands, k·p interpolation between the k-points): 87 s on 4 vCPUs (Intel Xeon).", "r²SCAN+rVV10 single point with independent-particle optics (12 atoms, 48 k-points, 1 k-point for the optics, 55 empty bands): 41 s on 4 vCPUs (Intel Xeon).", "Together these used 14 vCPU-minutes."]}}